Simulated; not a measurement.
{"material": "In(101) on Al-ended Ta₂AlC(0001) (211 MAX structure)", "family": "metal films on conducting carbides and nitrides", "design": {"metal": "In(101)", "substrate": "Ta2AlC(0001):Al"}, "interface": "In(101) on Al-ended Ta₂AlC(0001) (211 MAX structure)", "metal_structure": "body-centred tetragonal", "model": "A clean film on a clean face, at 0 K. It is strained to a common cell with at least six of its atoms to a layer, and never to a smaller one or a multiple of that, even where the two lattices match, so it usually meets the face at many different sites. The work of adhesion is the work to part them, or twice the metal's surface energy if that is less. The contact angle follows from it by the Young–Dupré equation.", "method": "r²SCAN+rVV10 with PAW at 450 eV, in the DFT code. The learned potential PET-MAD searched for the face's reconstruction and the film's placing, and DFT relaxed the lowest that it found, with the ceramic's lower half held and the film's outer layers rigid. There is no dipole correction. Each material's crystal and surface energy, and an insulator's band edges, were calculated once beforehand, and aren't among this design's timed runs.", "check_against_measurements": {"summary": "The work of adhesion was compared with published wetting, mostly read at second hand (Samsonov 1980, Xiao 1996, Nicholas 1998, Frage 2002, and others). Nearly all is of liquid drops, whose works were divided by 0.78, the median ratio of the liquids' measured tensions to the calculated surface energies. Only six pairs on these crystals were scored, too few for a verdict. Changes between Ag, Cu, Co and Ni on TiN were 0.89 J/m² off, against 1.68 for predicting none. The one change of substrate was 2.7 J/m² off, against a single doubtful angle for Co on ZrN, so the least change is supported only for a change of metal. On TiN and TiC, Ag, Cu, Co and Sn came out 0.5 to 1.2 J/m² too high. Pairs that reacted in the laboratory or were disputed were left out, though some are allowed here, such as Co on TiC. The angle was not scored, and the height is unchecked. Those six are all on the rock salt structure. Two that were found later, Cu on Mo₂C and Ag on Ti₂SnC, were missed by 0.1 and 0.2 J/m². The second was calculated to wet fully, so its value is just twice silver's surface energy. The other structures are unchecked, as are films of Sb, Bi and compounds.", "properties": {"work of adhesion": {"bar": "missed, with an error in a change of 1.30 J/m² where at most 0.45 was allowed, on 4 independent changes where 8 were needed", "least_change_taken_as_resolved": "1.5 J/m²"}}}, "warnings": ["This face's ending names its highest atoms, or an ionic crystal's highest cation, which needn't make up its whole outer plane."], "work_of_adhesion_J_per_m2": 1.03, "work_to_part_J_per_m2": 1.77, "work_to_part_before_sides_relax_J_per_m2": 1.82, "work_to_part_by_PET_MAD_J_per_m2": 1.26, "given_back_as_sides_relax_J_per_m2": {"film": 0.05, "ceramic": 0.0}, "contact_angle_degrees": 0, "metal_surface_energy_J_per_m2": 0.52, "ceramic_surface_energy_mean_of_both_faces_J_per_m2": 2.78, "first_layer_above_highest_ceramic_atom_angstrom": 2.54, "first_layer_to_nearest_ceramic_atom": {"In–Al": {"least_angstrom": 2.77, "mean_angstrom": 2.86, "film_atoms": 10, "film_atoms_near_the_least": 10, "near_means_within_angstrom": 0.35}, "In–Ta": {"least_angstrom": 4.58, "mean_angstrom": 4.92, "film_atoms": 10, "film_atoms_near_the_least": 4, "near_means_within_angstrom": 0.35}, "In–C": {"least_angstrom": 5.95, "mean_angstrom": 6.14, "film_atoms": 10, "film_atoms_near_the_least": 7, "near_means_within_angstrom": 0.35}}, "in_the_top_angstrom_of_a_cell_of_the_bare_face": "1 Al", "area_angstrom2": 97.9, "film_principal_strains": [0.0429, -0.0122], "angle_as_laid_between_film_shortest_in_plane_bond_and_face_shortest_repeat_degrees": 30.0, "k_mesh": [4, 2, 1], "crystals": ["Ta₂AlC is indexed in P63/mmc, with a = 3.069 Å, c = 13.909 Å, as DFT relaxed it. It started from the Materials Project's entry mp-1025441, which PET-MAD relaxed first."], "structure_relaxed_by_PET_MAD": {"cell_angstrom": [[-3.069, 5.315, 0.0], [-13.809, -7.973, 0.0], [0.0, 0.0, 33.209]], "elements": ["Al", "Al", "Al", "Al", "Al", "Al", "Al", "Al", "Al", "Al", "Al", "Al", "Ta", "Ta", "Ta", "Ta", "Ta", "Ta", "Ta", "Ta", "Ta", "Ta", "Ta", "Ta", "C", "C", "C", "C", "C", "C", "C", "C", "C", "C", "C", "C", "Ta", "Ta", "Ta", "Ta", "Ta", "Ta", "Ta", "Ta", "Ta", "Ta", "Ta", "Ta", "Al", "Al", "Al", "Al", "Al", "Al", "Al", "Al", "Al", "Al", "Al", "Al", "Ta", "Ta", "Ta", "Ta", "Ta", "Ta", "Ta", "Ta", "Ta", "Ta", "Ta", "Ta", "C", "C", "C", "C", "C", "C", "C", "C", "C", "C", "C", "C", "Ta", "Ta", "Ta", "Ta", "Ta", "Ta", "Ta", "Ta", "Ta", "Ta", "Ta", "Ta", "In", "In", "In", "In", "In", "In", "In", "In", "In", "In", "In", "In", "In", "In", "In", "In", "In", "In", "In", "In", "In", "In", "In", "In", "In", "In", "In", "In", "In", "In", "In", "In", "In", "In", "In", "In", "In", "In", "In", "In"], "positions_angstrom": [[-13.821, -4.427, 17.179], [-12.309, -7.106, 17.175], [-10.699, -4.449, 17.192], [-9.21, -1.773, 17.165], [-12.259, -1.72, 17.19], [-7.71, -4.432, 17.18], [-6.131, -1.734, 17.188], [-4.669, 0.858, 17.177], [-7.645, 0.86, 17.186], [-3.074, -1.775, 17.166], [-1.525, 0.888, 17.188], [-3.052, 3.55, 17.193], [-12.27, -3.54, 14.988], [-10.734, -6.198, 14.993], [-9.201, -3.542, 14.99], [-7.668, -0.885, 14.987], [-10.735, -0.879, 14.991], [-6.135, -3.542, 14.98], [-4.602, -0.884, 14.989], [-3.067, 1.772, 14.987], [-6.138, 1.77, 14.988], [-1.534, -0.887, 14.99], [-13.808, -6.199, 14.995], [-15.342, -3.542, 14.995], [-13.806, -2.656, 13.734], [-12.271, -5.314, 13.734], [-10.738, -2.656, 13.73], [-9.202, 0.001, 13.725], [-9.202, -5.314, 13.729], [-7.669, -2.656, 13.725], [-6.134, 0.001, 13.726], [-4.6, 2.658, 13.729], [-4.6, -2.656, 13.726], [-3.065, 0.001, 13.729], [-1.53, 2.659, 13.732], [0.003, 0.001, 13.733], [-13.809, -4.427, 12.465], [-12.274, -7.084, 12.466], [-10.74, -4.428, 12.463], [-9.207, -1.77, 12.46], [-12.275, -1.769, 12.463], [-7.673, -4.428, 12.458], [-6.136, -1.768, 12.459], [-4.602, 0.888, 12.461], [-7.67, 0.887, 12.458], [-3.068, -1.77, 12.461], [-1.532, 0.888, 12.464], [-3.066, 3.547, 12.464], [-12.275, -3.543, 10.207], [-10.74, -6.201, 10.207], [-9.206, -3.543, 10.207], [-7.672, -0.886, 10.207], [-10.74, -0.886, 10.207], [-6.137, -3.543, 10.207], [-4.603, -0.886, 10.207], [-3.069, 1.772, 10.207], [-6.137, 1.772, 10.207], [-1.534, -0.886, 10.207], [-13.809, -6.201, 10.207], [-15.343, -3.543, 10.207], [-13.807, -4.429, 7.965], [-15.342, -1.771, 7.965], [-10.739, -4.429, 7.965], [-9.204, -1.771, 7.965], [-12.273, -1.771, 7.965], [-10.738, 0.886, 7.965], [-6.136, -1.771, 7.965], [-4.601, 0.886, 7.965], [-7.67, 0.886, 7.965], [-6.136, 3.544, 7.965], [-1.532, 0.886, 7.965], [-3.067, 3.544, 7.965], [-13.807, -2.657, 6.7], [-12.273, -5.314, 6.7], [-10.738, -2.657, 6.7], [-9.204, 0.001, 6.7], [-12.273, 0.001, 6.7], [-7.67, -2.657, 6.7], [-6.135, 0.001, 6.7], [-4.601, 2.658, 6.7], [-7.67, 2.658, 6.7], [-3.067, 0.001, 6.7], [-15.341, -5.314, 6.7], [-16.876, -2.657, 6.7], [-12.272, -3.542, 5.5], [-13.806, -0.885, 5.5], [-9.203, -3.542, 5.5], [-7.669, -0.885, 5.5], [-10.738, -0.885, 5.5], [-9.203, 1.773, 5.5], [-4.6, -0.885, 5.5], [-3.066, 1.773, 5.5], [-6.135, 1.773, 5.5], [-4.6, 4.43, 5.5], [-13.806, -6.2, 5.5], [-15.341, -3.542, 5.5], [-14.712, -1.433, 19.829], [-14.918, 1.967, 19.609], [-17.541, -3.06, 19.659], [-17.714, 0.402, 19.804], [-20.316, -4.682, 19.89], [-20.364, -1.147, 19.643], [-23.016, -6.272, 19.571], [-23.169, -2.811, 19.661], [-11.992, 0.08, 19.687], [-25.922, -4.446, 19.912], [-12.597, -1.972, 22.329], [-12.759, 1.49, 22.364], [-15.403, -3.516, 22.397], [-15.529, -0.041, 22.393], [-18.115, -5.144, 22.341], [-18.282, -1.697, 22.349], [-20.877, -6.757, 22.35], [-21.081, -3.236, 22.405], [-23.672, -8.275, 22.395], [-23.781, -4.912, 22.322], [-13.53, -0.396, 25.01], [-13.684, 3.058, 25.01], [-16.292, -1.991, 25.01], [-16.446, 1.464, 25.01], [-19.054, -3.586, 25.01], [-19.208, -0.131, 25.01], [-21.816, -5.18, 25.01], [-21.969, -1.725, 25.01], [-24.578, -6.775, 25.01], [-24.731, -3.32, 25.01], [-14.301, -2.252, 27.709], [-14.454, 1.203, 27.709], [-17.062, -3.846, 27.709], [-17.216, -0.391, 27.709], [-19.824, -5.441, 27.709], [-19.978, -1.986, 27.709], [-22.586, -7.035, 27.709], [-22.74, -3.58, 27.709], [-11.539, -0.657, 27.709], [-25.501, -5.175, 27.709]]}, "structure_relaxed_by_DFT": {"cell_angstrom": [[-3.069, 5.315, 0.0], [-13.809, -7.973, 0.0], [0.0, 0.0, 33.209]], "elements": ["Al", "Al", "Al", "Al", "Al", "Al", "Al", "Al", "Al", "Al", "Al", "Al", "Ta", "Ta", "Ta", "Ta", "Ta", "Ta", "Ta", "Ta", "Ta", "Ta", "Ta", "Ta", "C", "C", "C", "C", "C", "C", "C", "C", "C", "C", "C", "C", "Ta", "Ta", "Ta", "Ta", "Ta", "Ta", "Ta", "Ta", "Ta", "Ta", "Ta", "Ta", "Al", "Al", "Al", "Al", "Al", "Al", "Al", "Al", "Al", "Al", "Al", "Al", "Ta", "Ta", "Ta", "Ta", "Ta", "Ta", "Ta", "Ta", "Ta", "Ta", "Ta", "Ta", "C", "C", "C", "C", "C", "C", "C", "C", "C", "C", "C", "C", "Ta", "Ta", "Ta", "Ta", "Ta", "Ta", "Ta", "Ta", "Ta", "Ta", "Ta", "Ta", "In", "In", "In", "In", "In", "In", "In", "In", "In", "In", "In", "In", "In", "In", "In", "In", "In", "In", "In", "In", "In", "In", "In", "In", "In", "In", "In", "In", "In", "In", "In", "In", "In", "In", "In", "In", "In", "In", "In", "In"], "positions_angstrom": [[-13.829, -4.44, 17.136], [-12.284, -7.09, 17.132], [-10.696, -4.477, 17.149], [-9.195, -1.773, 17.126], [-12.273, -1.709, 17.146], [-7.714, -4.448, 17.131], [-6.143, -1.713, 17.14], [-4.658, 0.861, 17.131], [-7.635, 0.834, 17.14], [-3.068, -1.781, 17.129], [-1.512, 0.881, 17.148], [-3.052, 3.556, 17.152], [-12.279, -3.548, 14.941], [-10.738, -6.202, 14.928], [-9.214, -3.544, 14.932], [-7.674, -0.891, 14.922], [-10.739, -0.89, 14.93], [-6.138, -3.543, 14.931], [-4.606, -0.887, 14.934], [-3.066, 1.772, 14.932], [-6.143, 1.766, 14.93], [-1.54, -0.893, 14.934], [-13.809, -6.207, 14.934], [-15.349, -3.541, 14.938], [-13.809, -2.659, 13.679], [-12.275, -5.316, 13.678], [-10.743, -2.659, 13.675], [-9.206, 0.001, 13.673], [-9.205, -5.317, 13.672], [-7.672, -2.66, 13.673], [-6.137, -0.002, 13.669], [-4.603, 2.655, 13.677], [-4.604, -2.658, 13.674], [-3.068, 0.001, 13.678], [-1.534, 2.657, 13.678], [-0.002, -0.002, 13.676], [-13.806, -4.428, 12.421], [-12.272, -7.087, 12.42], [-10.74, -4.429, 12.418], [-9.203, -1.772, 12.418], [-12.273, -1.774, 12.418], [-7.669, -4.428, 12.417], [-6.134, -1.772, 12.415], [-4.598, 0.887, 12.418], [-7.67, 0.887, 12.415], [-3.064, -1.77, 12.42], [-1.532, 0.886, 12.419], [-3.066, 3.544, 12.42], [-12.275, -3.543, 10.207], [-10.74, -6.201, 10.207], [-9.206, -3.543, 10.207], [-7.672, -0.886, 10.207], [-10.74, -0.886, 10.207], [-6.137, -3.543, 10.207], [-4.603, -0.886, 10.207], [-3.069, 1.772, 10.207], [-6.137, 1.772, 10.207], [-1.534, -0.886, 10.207], [-13.809, -6.201, 10.207], [-15.343, -3.543, 10.207], [-13.807, -4.429, 7.965], [-15.342, -1.771, 7.965], [-10.739, -4.429, 7.965], [-9.204, -1.771, 7.965], [-12.273, -1.771, 7.965], [-10.738, 0.886, 7.965], [-6.136, -1.771, 7.965], [-4.601, 0.886, 7.965], [-7.67, 0.886, 7.965], [-6.136, 3.544, 7.965], [-1.532, 0.886, 7.965], [-3.067, 3.544, 7.965], [-13.807, -2.657, 6.7], [-12.273, -5.314, 6.7], [-10.738, -2.657, 6.7], [-9.204, 0.001, 6.7], [-12.273, 0.001, 6.7], [-7.67, -2.657, 6.7], [-6.135, 0.001, 6.7], [-4.601, 2.658, 6.7], [-7.67, 2.658, 6.7], [-3.067, 0.001, 6.7], [-15.341, -5.314, 6.7], [-16.876, -2.657, 6.7], [-12.272, -3.542, 5.5], [-13.806, -0.885, 5.5], [-9.203, -3.542, 5.5], [-7.669, -0.885, 5.5], [-10.738, -0.885, 5.5], [-9.203, 1.773, 5.5], [-4.6, -0.885, 5.5], [-3.066, 1.773, 5.5], [-6.135, 1.773, 5.5], [-4.6, 4.43, 5.5], [-13.806, -6.2, 5.5], [-15.341, -3.542, 5.5], [-14.774, -1.497, 19.837], [-14.912, 1.991, 19.563], [-17.542, -3.069, 19.634], [-17.68, 0.429, 19.781], [-20.293, -4.645, 19.868], [-20.338, -1.141, 19.598], [-23.032, -6.252, 19.513], [-23.16, -2.783, 19.62], [-12.066, 0.109, 19.625], [-25.919, -4.404, 19.887], [-12.626, -1.91, 22.268], [-12.782, 1.508, 22.287], [-15.436, -3.472, 22.336], [-15.563, 0.014, 22.336], [-18.146, -5.079, 22.284], [-18.348, -1.617, 22.281], [-20.906, -6.726, 22.271], [-21.12, -3.207, 22.343], [-23.696, -8.255, 22.336], [-23.796, -4.894, 22.263], [-13.512, -0.421, 24.914], [-13.666, 3.034, 24.914], [-16.274, -2.016, 24.914], [-16.428, 1.439, 24.914], [-19.036, -3.61, 24.914], [-19.189, -0.156, 24.914], [-21.798, -5.205, 24.914], [-21.951, -1.75, 24.914], [-24.56, -6.799, 24.914], [-24.713, -3.345, 24.914], [-14.282, -2.276, 27.613], [-14.436, 1.178, 27.613], [-17.044, -3.871, 27.613], [-17.198, -0.416, 27.613], [-19.806, -5.466, 27.613], [-19.96, -2.011, 27.613], [-22.568, -7.06, 27.613], [-22.721, -3.605, 27.613], [-11.521, -0.682, 27.613], [-25.483, -5.2, 27.613]]}, "work_of_adhesion_is_capped": "The calculated work to part is larger than the metal's own work of cohesion, so the work of adhesion is the latter. The work to part is the interface's, and a margin of under about 0.1 J/m² doesn't settle which would break first.", "run_times": ["search of a film's placings with PET-MAD (136 atoms): 47 s on 16 vCPUs (AMD EPYC).", "r²SCAN+rVV10 relaxation of a slab, 5 runs (40 to 136 atoms): 39 to 233 s each on 16 vCPUs (AMD EPYC)."]}